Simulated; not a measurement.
{"formula": "Mn5AuCl12", "space_group": "C2/m", "property": "orbital make-up of the electronic states", "method": {"name": "r²SCAN+U+rVV10 (U = 1.7 eV on Mn), with Löwdin's projections of the states", "program": "our DFT code", "known_error": "In our tests on eleven compounds of Cr to Ni, VASP's U, which acts on other orbitals than our DFT code's, gave the d states 1 to 9 points more of the valence edge, in one made the lowest empty state another band's, and moved the d states' centre up by up to 0.4 eV and the anion's p down by up to 0.6 in the five where those were compared, while another choice of orbitals often changes a share by 10 to 60% of itself."}, "notes": ["Our DFT code projects the states on free atoms' orbitals, made orthogonal by Löwdin's method, and our own script averages over energy, so counts and shares are approximate.", "A shell's centre is the mean energy of the middle 80% of its filled states, over all its element's atoms, and its marks are the means around their 10% and 90% points. Its count includes its share of the bonds, so a formally empty shell has one too.", "Energies are from the valence-band top, and states are counted down to −12 eV, or −17 for Cl 3p. A shell may have gaps between its marks, so its centre is a mean and needn't be a level. Weight in a distant band can pull a mark far out, and the centre too.", "The U lowers the filled states of the shell that it acts on and raises the empty ones, so these figures depend on its size.", "The shares of the highest filled and the lowest empty state are means over any states that are degenerate with them. Those within 0.3 eV can differ, since a flatter band nearby can outweigh that state.", "The rest of the states lies in shells that aren't named, such as most elements' outer s, or in no orbital, as between the atoms. Most metals' empty p shells aren't projected on, so their neighbours' counts and shares take in part of that weight.", "These states are calculated without spin–orbit coupling, which would split Au 5d.", "The remaining notes are on the crystal's structure and ground state.", "r²SCAN+U+rVV10 can choose the wrong magnetic order, or give one to a crystal that really has none."], "caution": "The crystal's structure or ground state is in some doubt; see the notes after the results.", "values": {"filled_shells": {"Au 5d": {"electrons_per_atom": 9.4, "centre_eV": -2.95, "lower_mark_eV": -4.9, "upper_mark_eV": -0.6}, "Mn 3d": {"electrons_per_atom": 5.2, "centre_eV": -3.08, "lower_mark_eV": -4.5, "upper_mark_eV": -0.9}, "Cl 3p": {"electrons_per_atom": 5.6, "centre_eV": -2.88, "lower_mark_eV": -4.6, "upper_mark_eV": -0.9}}, "shares_within_0.3_eV_of_the_valence_band_top_percent": {"Cl 3p": 61, "Au 5d": 32, "Mn 3d": 5, "the rest": 2}, "shares_within_0.3_eV_of_the_conduction_band_bottom_percent": {"Cl 3p": 54, "Au 5d": 41, "Mn 3d": 1, "the rest": 4}, "shares_of_the_highest_filled_state_percent": {"Cl 3p": 59, "Au 5d": 35, "Mn 3d": 4, "the rest": 1}, "shares_of_the_lowest_empty_state_percent": {"Cl 3p": 53, "Au 5d": 42, "Mn 3d": 1, "the rest": 5}}, "structure": {"cell": {"a": 6.348, "b": 11.232, "c": 11.864, "beta": 101.36}, "sites": [["Au", "2a", 0, 0, 0], ["Mn", "2d", 0, 0.5, 0.5], ["Mn", "4g", 0, 0.3259, 0], ["Mn", "4h", 0, 0.1674, 0.5], ["Cl", "4i", 0.21, 0, 0.6193], ["Cl", "4i", 0.3609, 0, 0.1135], ["Cl", "8j", 0.2098, 0.3338, 0.619], ["Cl", "8j", 0.1371, 0.1763, 0.8734]], "relaxed_in": "r²SCAN+U+rVV10 (U = 1.7 eV on Mn)", "starting_structure": "a guess, made by putting other elements into a known structure and scaling its cell"}, "ground_state": {"method": "r²SCAN+U+rVV10", "program": "our DFT code", "energy_above_hull_meV_per_atom": 36, "magnetic_order": "antiferromagnetic"}, "notes_on_the_results": {"notes": ["The remaining notes are on the crystal's structure and ground state.", "The crystal has moments on Au, which has no U, and in our tests on such compounds the gap in r²SCAN+U+rVV10 was typically a third of HSE06's."]}, "run_times": {"this_property": ["Our DFT code, r²SCAN+U+rVV10 single point with density of states (36 atoms, 45 k-points, 225-point k-mesh for the density of states, spin-polarised): 3.5 min on 16 vCPUs (Intel Xeon)."]}}